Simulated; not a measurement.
{"formula": "V2CAs", "space_group": "P6_3/mmc", "property": "sound speeds, the Debye temperature, and rough estimates of the thermal conductivity", "method": {"name": "Christoffel's equation for sound, starting from the crystal as relaxed in PBE+D3", "program": "dft", "run_in": "PBE+D3", "by_quantity": ["Debye temperature, longitudinal speed of sound, transverse speed of sound: PBE+D3, from the elastic constants"], "in_general": "The elastic constants, from strained cells in the ground state's own method, give the speeds and the Debye temperature. Cahill's model gives the conductivity of a glass, and Slack's formula a rough one for the crystal, with no scattering calculated and the anharmonicity guessed from Poisson's ratio. In our test on 51 measured crystals, with r²SCAN's elastic constants, Slack's was typically off by a factor of 2.6, either way. The ground state's own program gives the stresses. Our own scripts fit the elastic constants to them, and apply the published formulas."}, "values": {"longitudinal_sound_speed_of_a_polycrystal_in_km/s": 7.59, "shear_sound_speed_of_a_polycrystal_in_km/s": 4.36, "Debye_mean_of_the_sound_speeds_in_km/s": 4.8, "highest_sound_speed_in_any_direction_in_km/s": 8.09, "lowest_sound_speed_in_any_direction_in_km/s": 3.6, "acoustic_impedance_of_a_polycrystal_in_MRayl": 51.8, "Debye_temperature_from_the_elastic_constants_in_K": 633, "least_lattice_thermal_conductivity_at_300_K_by_Cahill's_model_in_W/(m_K)": 1.37, "lattice_thermal_conductivity_at_300_K_by_Slack's_formula_in_W/(m_K)": null}, "structure": {"cell": {"a": 3.067, "c": 11.284}, "sites": [["V", "4f", "1/3", "2/3", 0.5917], ["C", "2a", 0, 0, 0], ["As", "2c", "1/3", "2/3", 0.25]], "relaxed_in": "PBE+D3", "starting_structure": "a calculated one from the Materials Project"}, "notes_on_the_results": {"notes": ["Sound, from the elastic constants by the DFT code's PBE+D3: in a polycrystal 7.59 km/s lengthwise and 4.36 in shear, from a bulk modulus of 220 GPa, a shear modulus of 130 GPa and a density of 6.82 g/cm³. Its acoustic impedance is 51.8 MRayl.", "The three waves' speeds in km/s are 7.20, 5.23 and 4.11 along a; 7.10, 5.23 and 5.23 along c. Over all directions they range from 3.60 to 8.09.", "Debye temperature: 633 K, from a mean speed of 4.80 km/s, which is over the single crystal's directions and weights the slowest waves most.", "Cahill's model gives 1.37 W/(m K) at 300 K for the conductivity that its lattice would have as a glass, which is roughly the least that it could have.", "In PBE+D3 it is a metal, whose electrons carry and scatter heat, so Slack's estimate is left out."]}, "run_times": {"this_calculation": ["PBE+D3 relaxation in a fixed cell for the elastic constants, 4 runs (8 atoms, 2,904 k-points): from 7 s (3 steps) to 58 s (5 steps) on 16 vCPUs (AMD EPYC), summing to 2.0 min."]}}